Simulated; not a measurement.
{"formula": "ScHBrCl", "space_group": "P-6m2", "property": "refractive index and optical absorption", "method": {"name": "r²SCAN+rVV10 by independent particles, moved to HSE06's gap, without excitons, local fields, phonons or spin–orbit coupling", "program": "dft", "known_error": "In our tests on 54 crystals with direct gaps over 1.2 eV, it missed the refractive index measured below the gap by 3% on average, while Abbe numbers were about a quarter too high, and absorption near the edge was often only half the measured."}, "notes": ["Local fields would lower the index and the absorption most for light polarised perpendicular to its layers. In our tests on four layered semiconductors, that index less the one within the layers was 0.2 to 0.6 too high, so a large birefringence may be half the real one, and a small one many times too small or of the wrong sign.", "The onsets share the error of HSE06's gap. In our tests on 150 semiconductors to which it gave 1 to 4 eV, HSE06 missed the measured gap by 0.3 eV on average, and was up to about 1 eV too narrow in ionic ones.", "Coordinates of k are in the reciprocal axes of the conventional cell.", "The remaining notes are on the crystal's structure and ground state.", "The gap of a halide in r²SCAN+rVV10 is typically 25 to 35% too narrow, by our tests."], "structure": {"cell": {"a": 3.528, "c": 13.363}, "sites": [["Sc", "1a", 0, 0, 0], ["Sc", "1b", 0, 0, 0.5], ["H", "1c", "1/3", "2/3", 0], ["H", "1f", "2/3", "1/3", 0.5], ["Br", "2h", "1/3", "2/3", 0.3614], ["Cl", "2i", "2/3", "1/3", 0.1257]], "relaxed_in": "r²SCAN+rVV10", "starting_structure": "a calculated one from the Open Quantum Materials Database"}, "values": {"refractive_index_at_long_wavelengths": 2.19, "electronic_permittivity": 4.78, "refractive_index_at_589_nm": 2.28, "refractive_index_at_589_nm_by_polarisation": {"across c": 2.33, "along c": 2.16}, "birefringence_at_long_wavelengths": 0.138, "birefringence_at_589_nm": 0.176, "abbe_number": 18, "onset_of_direct_absorption_at_1_per_μm_eV": 3.67, "onset_above_band_gap_eV": 0.01, "onset_of_direct_absorption_at_10_per_μm_eV": 4.09, "direct_absorption_at_589_nm_per_μm": 0, "efficiency_of_an_ideal_solar_cell_0.5_μm_thick_by_direct_absorption_percent": 0.5}, "ground_state": {"method": "r²SCAN+rVV10", "program": "dft", "energy_above_hull_meV_per_atom": 5, "magnetic_order": "none"}, "notes_on_the_results": {"notes": ["Every transition is moved up by 0.73 eV, which makes the least direct gap 3.67 eV, as in HSE06. That is also its band gap, to within 0.02 eV.", "The transition across r²SCAN+rVV10's least direct gap, at a point near k = (0.03, 0.01, 0), is allowed: its Kane energy 2|p|²/m is 1.07 eV, as a mean over polarisations (1.6 across c and 0.00 along c). That is summed over the 2 transitions within about 0.03 eV of the lowest.", "The polarisations' onsets lie close together: their spread, from where one reaches 1 per μm to where all do, is 0.06 eV.", "Up to 11 eV, the mean ε₂, smoothed by 0.1 eV, has a peak of 7.0 at 5.6 eV."]}, "run_times": {"this_property": ["HSE06 single point with band energies (8 atoms, 98 k-points, bands at 4 k-points): 13 s on 16 vCPUs (Intel Xeon).", "r²SCAN+rVV10 single point with independent-particle optics (8 atoms, 192 k-points, 66 bands, k·p interpolation between the k-points): 18 s on 4 vCPUs (AMD EPYC).", "r²SCAN+rVV10 single point with independent-particle optics (8 atoms, 192 k-points, 1 k-point for the optics, 25 empty bands): 11 s on 4 vCPUs (AMD EPYC).", "Together these used 5.4 vCPU-minutes."]}}